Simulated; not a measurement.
{"step": "MoCl5* + B* → MoCl4* + BCl*", "covered_by": "B*, 26 in the cell, or 23.2 a nm²", "face": "Mo(110)", "about": "Part of a network of reactions for the thermal atomic layer deposition of Mo on itself. The slab was cut from the crystal at rev-vdW-DF2's lattice (a = 3.149 Å), and is 6.7 Å thick, with its lowest 50% of atoms held. In rev-vdW-DF2's tests of this slab with Cl, CO and an adatom, a finer k-mesh than the energies' moved an energy of adsorption by up to 0.03 eV (1.5%), a wider cell (where the site was the same) by 0.02 eV (0.8%), and more held layers by 0.02 eV (0.9%), where the percentages are of those energies' mean size. ", "method": "Plane-wave PAW DFT in our DFT code. rev-vdW-DF2 made the structures and vibrations, from starts that learned potentials proposed, and r²SCAN+rVV10, optB88-vdW and RPBE are single points on those structures. optB88-vdW is close kin to rev-vdW-DF2, so their agreement shows little. RPBE has no dispersion, so it binds large fragments too weakly, to the slab and to each other. A star marks what is adsorbed. Energies are electronic, with no zero-point energy unless they say so. PET-MAD ran with D3 dispersion. The slab is Mo64, with its lowest 32 atoms held, in a cell of 1.12 nm² by 27.5 Å, with a dipole correction. Its k-mesh is 2×2 shifted for structures and 3×3 for energies, which are extrapolated from a Gaussian smearing of 0.2 eV. Each energy had a search for lower electronic states. rev-vdW-DF2's also tested for a magnet, and the other methods have spin only where it found one. In a bond or a structure the slab's atoms are marked (s) and the layer's (l), and z is from the slab's highest atom under the layer alone. Atoms count as bonded within 1.22 times the sum of their covalent radii plus 0.1 Å, and hollows of different stacking aren't told apart. Wavenumbers are with the slab held still, so by the reduced mass the stretch of a bond to one of its atoms is too low, by up to about half where that atom is much the lighter. The layer is held still too, so the stretch of a heavy atom's bond to one of its light atoms can be several times too low. The layer serves as the surface. Its atoms stay near their places in the lowest arrangement found in which all touch the slab, and none of the slab's moves by over about 1.8 Å. Each energy is taken against that layer alone. Whatever the equation names is added to the whole layer. Whether such a layer would form, or last at a process's temperature, isn't tested here. Each reactant and product is at its lowest found, in a cell of its own with the whole layer. But MoCl5* was sought by landing the free molecule, so a lower form may lie behind a barrier. A path may pass through such a form, and the values still count from the given one.", "the_layer_alone_in_rev-vdW-DF2": {"copies_by_their_bonds": {"B to 3 Mo": 22, "B to 4 Mo": 4}, "contacts_of_bonding_length_between_copies": {"B–B": 40}}, "search": "The learned potential PET-MAD began 18 scans and 40 guesses with the bonds half made, and refined the lowest. DFT tried 1 of its lowest paths, and a lower one may exist. Moves between sites are taken to be faster than the step.", "known_errors": ["Against 15 barriers of small molecules on Ru, Rh, Ir and NiAl, derived from measurements (three are those of functionals that match molecular beams, one of them RPBE), the mean absolute error was 0.41 eV (46% of the mean size) in rev-vdW-DF2, 0.50 (55%) in r²SCAN+rVV10, 0.35 (39%) in optB88-vdW and 0.16 (18%) in RPBE. On average rev-vdW-DF2 put the 7 from the gas 0.56 eV (77%) too low, the 5 splittings on the surface 0.29 eV (31%) too low and the 3 recombinations 0.28 eV (22%) too high. In rev-vdW-DF2, 29 differences between them of over 0.2 eV (0.87 on average) were 58% off, and 86% had the right sign. So rev-vdW-DF2 missed our pass mark (0.2 eV and 25%, with differences under 50% off and 85% right in sign). RPBE met it. Trends between faces are barely tested. No measured case had a halogen, a precursor or a large ligand, or was on Mo or a silicide.", "In all 26 whole reactions that were checked against tabulated enthalpies (of metal halides, carbonyls and RuO₄), all four methods put the way from the gaseous precursor to the film too far uphill, by a mean 1.6 to 1.9 eV a molecule (47% to 57% of the mean size). Their spread doesn't show this error, and how it's shared among the steps is unknown.", "That check is of clean faces. Among spectators only two values were checked, water's binding among O on Ru and CO's barrier to burning among O on Rh (with 0.44 of a layer, against the measured 0.5), and the mean absolute error was 0.18 eV (20% of the mean size) in rev-vdW-DF2, 0.33 (37%) in r²SCAN+rVV10, 0.18 (21%) in optB88-vdW and 0.27 (30%) in RPBE. These are too few for a pass.", "A lower arrangement may exist. A fragment that is no step's reactant has seldom had such a start.", "Of 161 random states and tops on covered faces, a search twice as long from another seed found one lower by over 0.1 eV for 29 (18%), by 1.12 eV at most, and only a higher one for 25. It found one for 1 of the 2 that had none.", "In 14 random cases with no spin in the narrower cells, VASP's r²SCAN+rVV10 gave the saddles' heights over their two ends within 0.008 eV of this program's on average (1.0% of their mean size), and 0.04 eV at worst."], "outcome": "The top is a saddle that was converged on DFT's forces, with a negative curvature along its mode. DFT relaxations from its two sides gave the structures before and after it. Those could stop at 0.05 eV/Å, so either may be a shelf and no true minimum. It's the highest point of a path of several stages, not all of which DFT followed.", "top_above_the_reactants_eV": {"covered": {"rev-vdW-DF2": 0.4, "r²SCAN+rVV10": 0.39, "optB88-vdW": 0.38, "RPBE": 0.59, "range": "0.21 eV, 48% of their mean size (0.02 eV without RPBE)"}}, "top_above_the_products_eV": {"covered": {"rev-vdW-DF2": 3.49, "r²SCAN+rVV10": 3.21, "optB88-vdW": 3.2, "RPBE": 2.95, "range": "0.54 eV, 17% of their mean size (0.29 eV without RPBE)"}}, "reaction_energy_eV": {"covered": {"rev-vdW-DF2": -3.08, "r²SCAN+rVV10": -2.82, "optB88-vdW": -2.82, "RPBE": -2.36, "range": "0.72 eV, 26% of their mean size (0.26 eV without RPBE)", "signs": "agree"}, "clean": {"rev-vdW-DF2": -0.64, "r²SCAN+rVV10": -0.46, "optB88-vdW": -0.73, "RPBE": -0.9}}, "rates": {"about": "By transition-state theory, at kT/h over the highest in free energy of the top and the two sides, with no tunnelling, diffusion or count of equivalent paths. Where two fragments meet, a constant is per site, and is to be multiplied by both coverages. The adsorbate's atoms vibrate harmonically on a rigid slab, with imaginary modes and those under 50 cm⁻¹ raised to that, which understates the entropy of what is loosely bound. They leave out the layer's own vibrations and the entropy of its arrangements.", "°C": [200, 300, 400], "forward": {"rev-vdW-DF2_zero_point_change_to_the_top_eV": -0.04, "rev-vdW-DF2_prefactor_over_the_top_at_300_°C_per_s": "2.1e+12", "log10_rate_constant_per_s": {"rev-vdW-DF2": [8.4, 9.1, 9.6], "r²SCAN+rVV10": [8.5, 9.2, 9.7], "optB88-vdW": [8.6, 9.3, 9.8], "RPBE": [6.4, 7.5, 8.2], "range": [2.2, 1.8, 1.6], "range_without_RPBE": [0.2, 0.2, 0.2]}}, "backward": {"rev-vdW-DF2_zero_point_change_to_the_top_eV": -0.03, "rev-vdW-DF2_prefactor_over_the_top_at_300_°C_per_s": "5.8e+13", "log10_rate_constant_per_s": {"rev-vdW-DF2": [-23.1, -16.6, -12.1], "r²SCAN+rVV10": [-20.1, -14.2, -10.0], "optB88-vdW": [-20.1, -14.1, -10.0], "RPBE": [-17.4, -11.9, -8.1], "range": [5.7, 4.7, 4.0], "range_without_RPBE": [3.0, 2.5, 2.1]}}}, "in_rev-vdW-DF2": {"apart": {"MoCl5*": "Cl to 1 B", "B*": "B to 6 B and 1 Mo", "MoCl4*": "Mo to 6 B and 1 Mo; Cl to 1 B (×2)", "BCl*": "B to 6 B and 1 Mo"}, "along_the_path": {"before": {"eV_against_the_top_on_the_structures_mesh": -0.22, "parting_Mo1–Cl2_Å": 2.26, "forming_Cl2–B7_Å": 3.0, "bonded": "Cl to 1 B; B to 6 B and 1 Mo"}, "top": {"eV_against_the_top_on_the_structures_mesh": 0.0, "parting_Mo1–Cl2_Å": 2.44, "forming_Cl2–B7_Å": 2.03, "bonded": "Cl to 1 B; B to 6 B and 1 Mo"}, "after": {"eV_against_the_top_on_the_structures_mesh": -0.55, "parting_Mo1–Cl2_Å": 2.48, "forming_Cl2–B7_Å": 1.92, "bonded": "Mo to 1 B; Cl to 1 B (×2); B to 6 B and 1 Mo"}}, "at_the_top": {"bonds_to_the_slab_Å": {"Cl5–B(l)": [1.92], "B7–B(l)": [1.81, 1.82, 1.85, 1.86, 1.9, 1.9], "B7–Mo(s)": [2.54]}, "own_bonds_Å": {"Mo1–Cl2": 2.44, "Mo1–Cl3": 2.27, "Mo1–Cl4": 2.25, "Mo1–Cl5": 2.69, "Mo1–Cl6": 2.24, "Cl2–B7": 2.03}, "bader_charge_e": -0.16, "bader_charges_e": {"Mo1": 1.67, "Cl2": -0.51, "Cl3": -0.43, "Cl4": -0.43, "Cl5": -0.56, "Cl6": -0.39, "B7": 0.5}, "work_function_eV": {"the_layer_alone": 5.95, "with_it": 5.69}, "moment_of_the_cell_μB": 2.15, "wavenumbers_cm-1": "49i 28 35 54 64 71 92 104 116 130 137 182 201 221 283 371 378 409 429 451 537"}}, "notes": ["The equation's B* is a further atom on the whole layer, which is often bound more weakly than the layer's own, and its coverage isn't the layer's. Handing the same piece to the layer's own atoms is another step, the plain splitting.", "MoCl5* is bound differently on the clean face (Mo to 4 Mo; Cl to 3 Mo (×4)), so the two faces' values are of unlike states.", "MoCl5* is taken as it lands from the gas, with no full bond from its Mo to the slab. A form with one may be much lower, and may be the one in which it lands on another face.", "The clean face's top is no saddle.", "The two faces' tops are bound in unlike ways, so their difference includes a change of path."], "doubts": ["Some of these results are doubtful; see the notes after them."], "notes_on_the_results": {"doubts": ["In rev-vdW-DF2 2 of 4 starts of MoCl5* on the clean face didn't stay as they were. The lowest of those became MoCl* + 4 Cl*, 1.61 eV below the given state, which may be short-lived.", "On PET-MAD 62 of 64 starts of MoCl5* on the clean face broke up, so it may split as it lands. Its state is only the lowest that stayed whole.", "In rev-vdW-DF2 1 of 2 starts of MoCl4* didn't stay as they were. The lowest of those became MoCl3* + Cl*, 1.50 eV above the given state, which may be short-lived.", "In rev-vdW-DF2 4 of 5 starts of MoCl4* on the clean face didn't stay as they were. The lowest of those became MoCl2* + 2 Cl*, 0.98 eV below the given state, which may be short-lived.", "On PET-MAD 63 of 64 starts of MoCl4* on the clean face broke up, so it may split as it lands. Its state is only the lowest that stayed whole.", "Past the top the new bond has formed, but the products are still joined. DFT didn't follow the rest of the way, so the barrier may be too low."]}, "run_times": ["a search for a fragment's layers with the learned potential PET-MAD (90 atoms): 1,291 s on 16 vCPUs (AMD EPYC).", "anneals by molecular dynamics, and relaxations with a learned potential, and not DFT (90 atoms): 108 s on one shared H100.", "relaxations with a learned potential, and not DFT (90 atoms): 1 s on one shared H100.", "rev-vdW-DF2 relaxation of a slab in our DFT code, 5 runs (90 atoms): 45 to 102 s each on 16 vCPUs (AMD EPYC).", "rev-vdW-DF2 single point on a slab in our DFT code, with a search for lower electronic states, 4 runs (90 to 97 atoms): 60 to 494 s each on 16 vCPUs (AMD EPYC, Intel Xeon).", "a search for a fragment's poses with the learned potential PET-MAD (96 atoms): 544 s on 16 vCPUs (AMD EPYC).", "a search for a step's saddles with the learned potential PET-MAD (97 atoms): 3,400 s on 16 vCPUs (Intel Xeon).", "rev-vdW-DF2 search for a saddle and its ends in our DFT code, with the learned potential PET-MAD choosing the steps (97 atoms): 1,309 s on 16 vCPUs (AMD EPYC).", "r²SCAN+rVV10 single point on a slab in our DFT code, with a search for lower electronic states, 2 runs (90 to 97 atoms): 189 to 1,001 s each on 16 vCPUs (AMD EPYC, Intel Xeon).", "optB88-vdW single point on a slab in our DFT code, with a search for lower electronic states, 2 runs (90 to 97 atoms): 83 to 437 s each on 16 vCPUs (AMD EPYC, Intel Xeon).", "RPBE single point on a slab in our DFT code, with a search for lower electronic states, 2 runs (90 to 97 atoms): 106 to 759 s each on 16 vCPUs (AMD EPYC, Intel Xeon).", "rev-vdW-DF2 force constants of an adsorbate by finite differences in our DFT code, 2 runs (97 atoms): 629 to 639 s each on 16 vCPUs (AMD EPYC)."]}